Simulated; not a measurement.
{"fragment": "CH4", "formula": "CH4", "face": "HfN(100)", "about": "Part of a network of reactions for the thermal atomic layer deposition of HfN on itself. The slab was cut from the crystal at rev-vdW-DF2's lattice (a = 4.529 Å), and is 6.9 Å thick, with its lowest 50% of atoms held and Hf and N outermost. In rev-vdW-DF2 it had the lowest surface energy of 6 endings with the film's own formula, of 6 low-index faces that aren't polar, each in its smallest cell. In rev-vdW-DF2's tests of this slab with Cl, CO and an adatom, a finer k-mesh than the energies' moved an energy of adsorption by up to 0.02 eV (1.1%), a wider cell (where the site was the same) by 0.01 eV (0.6%), and more held layers by 0.07 eV (3.0%), where the percentages are of those energies' mean size. Its low work function can bring the program's warning of density in the vacuum, but 7.5 Å more vacuum moved the energies of NH₃, NH₂ and Br by at most 0.001 eV (0.1% of their binding). Vibrations are taken on a rigid slab, so by the reduced mass the stretch of a bond to one of its N, other than H's, can be a quarter or more too low.", "method": "Plane-wave PAW DFT. rev-vdW-DF2 made the structures and vibrations, from starts that learned potentials proposed, and r²SCAN+rVV10, optB88-vdW and RPBE are single points on those structures. optB88-vdW is close kin to rev-vdW-DF2, so their agreement shows little, and RPBE has no dispersion, so it binds large fragments too weakly. A star marks what is adsorbed. Each fragment is alone in its cell on a clean face, where a film that grows is crowded and rough. Energies are electronic, with no zero-point energy unless they say so. The slab is Hf40N40, with its lowest 40 atoms held, in a cell of 1.03 nm² by 25 Å, with a dipole correction. Its k-mesh is 2×2 shifted for structures and 3×3 for energies, which are extrapolated from a Gaussian smearing of 0.2 eV. Each energy had a search for lower electronic states. rev-vdW-DF2's also tested for a magnet, and the other methods have spin only where it found one. Free molecules and solids were relaxed in rev-vdW-DF2 too, in cells and meshes of their own, and each method has one cutoff for them and the slab. Atoms count as bonded within 1.22 times the sum of their covalent radii plus 0.1 Å, and hollows of different stacking aren't told apart. Wavenumbers are with the slab held still, so by the reduced mass the stretch of a bond to one of its atoms is too low, by up to about half where that atom is much the lighter.", "search": "The learned potential PET-MAD relaxed 32 starts, which were made by docking it at random sites. It then tried 16 changes to the lowest. Another learned potential relaxed 96 more starts. DFT relaxed 5 of the proposed structures.", "known_errors": ["Against 9 binding energies of H, O and small molecules on Ru, Rh and Ir, derived from measurements, the mean absolute error was 0.33 eV (29% of the mean size) in rev-vdW-DF2, 0.49 (43%) in r²SCAN+rVV10, 0.33 (29%) in optB88-vdW and 0.29 (25%) in RPBE. In rev-vdW-DF2, all of them were too strong. RPBE's error is mostly that of NH₃ and two alkanes, which it binds too weakly or not at all. In rev-vdW-DF2, 7 differences between them of over 0.2 eV (0.61 on average) were 25% off, and 100% had the right sign. So rev-vdW-DF2 missed our pass mark (0.2 eV and 25%, with differences under 50% off and 85% right in sign). Trends between faces are barely tested. No measured case had a halogen, a precursor or a large ligand, or was on Mo or a compound.", "A random 75 early fragments were searched again, about three times as hard and from another seed. In rev-vdW-DF2 that found a state over 0.1 eV lower (3% of a mean formation energy) in 6 of them, by at most 0.8 eV. The larger ones among them had had about 50 to 65 starts on PET-MAD, where later ones have 112."], "adsorption_energy_eV": {"reaction": "CH4(g) → CH4*", "rev-vdW-DF2": -0.21, "r²SCAN+rVV10": -0.29, "optB88-vdW": -0.25, "RPBE": 0.14, "range": "0.43 eV, 193% of their mean size (0.08 eV without RPBE)", "signs": "differ, but only by RPBE's"}, "desorption": {"about": "Whole, by detailed balance with an ideal gas, assuming that every collision sticks with no barrier, on 15 sites a nm². It may react sooner. The adsorbate's atoms vibrate harmonically on a rigid slab, with imaginary modes and those under 50 cm⁻¹ raised to that, which understates the entropy of what is loosely bound.", "°C": [200, 300, 400], "rev-vdW-DF2_zero_point_change_on_adsorbing_eV": 0.03, "free_energy_of_adsorption_at_10_Pa_eV": {"rev-vdW-DF2": [0.71, 0.89, 1.07], "r²SCAN+rVV10": [0.63, 0.81, 0.98], "optB88-vdW": [0.67, 0.85, 1.03]}, "log10_rate_constant_per_s": {"rev-vdW-DF2": [11.9, 12.1, 12.2], "r²SCAN+rVV10": [11.0, 11.4, 11.6], "optB88-vdW": [11.5, 11.8, 11.9], "range": [0.9, 0.7, 0.6]}, "unbound_at_this_structure_or_too_weakly_bound_for_a_rate_in": ["RPBE"]}, "in_rev-vdW-DF2": {"bonded": "no bond to the slab", "bonds_to_the_slab_Å": "none, and the nearest contact is 2.60 Å", "own_bonds_Å": {"C1–H2": 1.1, "C1–H3": 1.1, "C1–H4": 1.1, "C1–H5": 1.1}, "bader_charge_e": -0.05, "bader_charges_e": {"C1": -0.05, "H2": 0.02, "H3": -0.01, "H4": 0.02, "H5": -0.01}, "work_function_eV": {"clean": 2.87, "with_it": 2.69}, "largest_move_of_a_slab_atom_Å": 0.01, "wavenumbers_cm-1": "51 70 115 120 150 254 1236 1303 1313 1490 1526 2880 2973 3019 3062", "structure_Å": "C1 0.00 0.00 2.91; H2 -0.40 -0.81 3.53; H3 0.82 -0.41 2.30; H4 0.40 0.80 3.53; H5 -0.82 0.42 2.30"}, "run_times": ["a search for a fragment's poses with the learned potential PET-MAD (85 atoms): 112 s on 16 vCPUs (AMD EPYC).", "relaxations with a learned potential, and not DFT (85 atoms): 9 s on one shared H100.", "rev-vdW-DF2 relaxation of a slab, 6 runs (80 to 85 atoms): 41 to 513 s each on 16 vCPUs (AMD EPYC, Intel Xeon).", "rev-vdW-DF2 single point on a slab, with a search for lower electronic states, 3 runs (80 to 85 atoms): 50 to 641 s each on 16 vCPUs (AMD EPYC, Intel Xeon).", "r²SCAN+rVV10 single point on a slab, with a search for lower electronic states, 2 runs (80 to 85 atoms): 185 to 528 s each on 16 vCPUs (AMD EPYC).", "optB88-vdW single point on a slab, with a search for lower electronic states, 2 runs (80 to 85 atoms): 68 to 180 s each on 16 vCPUs (AMD EPYC, Intel Xeon).", "RPBE single point on a slab, with a search for lower electronic states, 2 runs (80 to 85 atoms): 60 to 195 s each on 16 vCPUs (AMD EPYC, Intel Xeon).", "rev-vdW-DF2 force constants of an adsorbate by finite differences in the DFT code (85 atoms): 621 s on 16 vCPUs (Intel Xeon)."]}